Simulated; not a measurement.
{"formula": "Cu2CrTi3S8", "space_group": "R-3m", "property": "band gap", "method": {"name": "HSE06, without phonons or spin–orbit coupling", "program": "dft", "known_error": "In our tests HSE06 left no gap in two magnets that are measured to have one of about 1 eV or more."}, "notes": ["The calculation keeps the crystal's symmetry, so it could miss a gap that needs orbitals or charges to order, or atoms to pair.", "The remaining notes are on the crystal's structure and ground state.", "Without a U, r²SCAN can turn an insulating sulfide or selenide with moments into a metal, as r²SCAN did GaV₄S₈ in our tests, though most such metals had no gap in HSE06 either.", "r²SCAN can give a metal moments that are too large, or that the real one lacks, and can choose the wrong order."], "caution": "Some of these results are doubtful; see the notes after them.", "structure": {"cell": {"a": 7.005, "c": 17.423}, "sites": [["Cu", "6c", 0, 0, 0.3742], ["Cr", "3a", 0, 0, 0], ["Ti", "9d", 0.5, 0, 0.5], ["S", "6c", 0, 0, 0.2455], ["S", "18h", 0.1587, 0.8413, 0.0843]], "relaxed_in": "r²SCAN", "starting_structure": "a guess, made by putting other elements into another crystal's structure, and relaxing or resizing it with learned potentials"}, "values": {"band_gap_eV": 0.0}, "ground_state": {"method": "r²SCAN", "program": "dft", "energy_above_hull_meV_per_atom": 2, "band_gap_eV": 0.0, "magnetic_order": "ferrimagnetic", "kind_of_order_is_decided_in_this_method": false}, "notes_on_the_results": {"notes": ["It isn't counted as a half-metal in HSE06: the minority spin has a gap of 0.49 eV, but the Fermi level lies at or beyond its upper edge.", "HSE06's state is the lower of two that were found with the d or f orbitals filled differently, by 1 meV per atom.", "The remaining notes are on the crystal's structure and ground state.", "The magnetic order is undecided, since the lowest states are too close to rank with confidence."]}, "run_times": {"this_property": ["HSE06 single point with band energies, 2 runs (28 atoms, 32 k-points, bands at 4 k-points, spin-polarised): 2.2 to 3.1 min each on 32 vCPUs (AMD EPYC).", "PBEsol+U single point, 4 runs (28 atoms, 4 k-points, spin-polarised): 12 to 84 s each on 4 vCPUs (AMD EPYC), summing to 2.8 min.", "PBEsol+U search for the lowest filling of the orbitals (28 atoms, 4 k-points, spin-polarised, light settings): 8.7 min on 4 vCPUs (AMD EPYC).", "PBEsol+U single point, 4 runs (28 atoms, 4 k-points, spin-polarised): 32 s to 6.7 min each on 4 vCPUs (AMD EPYC), summing to 16 min.", "Together these used 4.7 vCPU-hours."]}}